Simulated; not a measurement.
{"formula": "KTlSeO4", "space_group": "Cmcm", "property": "refractive index and optical absorption", "method": {"name": "r²SCAN by independent particles, moved to HSE06's gap, without excitons, local fields, phonons or spin–orbit coupling", "program": "dft", "known_error": "In our tests on 54 crystals with direct gaps over 1.2 eV, it missed the refractive index measured below the gap by 3% on average, while Abbe numbers were about a quarter too high, and absorption near the edge was often only half the measured."}, "notes": ["The onsets share the error of HSE06's gap. In our tests on 56 compounds of Tl, Pb or Bi, HSE06 without spin–orbit coupling missed the measured gap by 0.5 eV on average, and was usually too wide.", "Coordinates of k are in the reciprocal axes of the conventional cell.", "The remaining notes are on the crystal's structure and ground state.", "The gap in r²SCAN is typically 20 to 30% too narrow, by our tests.", "With spin–orbit coupling a gap in r²SCAN is usually too narrow, so it needn't be nearer the real one than the gap without."], "caution": "Some of these results are doubtful; see the notes after them.", "values": {"refractive_index_at_long_wavelengths": 1.78, "electronic_permittivity": 3.17, "refractive_index_at_589_nm": 1.82, "refractive_index_at_589_nm_by_polarisation": {"along a": 1.79, "along b": 1.84, "along c": 1.82}, "birefringence_at_long_wavelengths": 0.04, "birefringence_at_589_nm": 0.044, "abbe_number": 31, "onset_of_direct_absorption_at_1_per_μm_eV": 5.2, "onset_above_band_gap_eV": 0.18, "onset_of_direct_absorption_at_10_per_μm_eV": 5.22, "direct_absorption_at_589_nm_per_μm": 0, "efficiency_of_an_ideal_solar_cell_0.5_μm_thick_by_direct_absorption_percent": 0.0}, "structure": {"cell": {"a": 6.217, "b": 10.297, "c": 8.195}, "sites": [["K", "4a", 0, 0, 0], ["Tl", "4c", 0, 0.3136, 0.25], ["Se", "4c", 0, 0.6514, 0.25], ["O", "8f", 0, 0.2559, 0.5868], ["O", "8g", 0.2149, 0.5559, 0.25]], "relaxed_in": "r²SCAN", "starting_structure": "a calculated one, made by putting other elements into a structure from the Materials Project or the Crystallography Open Database and relaxing it with the learned potential PET-OMat"}, "ground_state": {"method": "r²SCAN", "program": "dft", "energy_above_hull_meV_per_atom": 10, "magnetic_order": "none"}, "notes_on_the_results": {"notes": ["Every transition is moved up by 0.83 eV, which makes the least direct gap 5.20 eV, as in HSE06. The band gap in HSE06 is 5.03 eV, and without phonons nothing is absorbed between the two.", "The transition across r²SCAN's least direct gap, at the zone-boundary point k = (0, 1, 0.5), is allowed: its Kane energy 2|p|²/m is 2.30 eV, as a mean over polarisations (0.00 along a, 4.3 along b and 2.6 along c). Several states lie at each end, and the Kane energy is summed over those at one end.", "Up to 12 eV, the mean ε₂, smoothed by 0.1 eV, has peaks of 2.8 at 6.4 eV, 5.5 at 7.3 eV and 3.9 at 11.1 eV.", "Spin–orbit coupling, which is left out, narrows the least direct gap by 0.38 eV, and may move the onsets by as much."]}, "run_times": {"this_property": ["HSE06 single point with band energies (14 atoms, 3×3×3 k-mesh, bands at 6 k-points): 10 s on 16 vCPUs (AMD EPYC).", "r²SCAN single point with independent-particle optics (14 atoms, 60 k-points, 30-point k-mesh for the optics, 114 bands, k·p interpolation between the k-points): 46 s on 4 vCPUs (Intel Xeon).", "r²SCAN single point with independent-particle optics (14 atoms, 60 k-points, 1 k-point for the optics, 28 empty bands): 17 s on 4 vCPUs (Intel Xeon).", "Together these used 6.9 vCPU-minutes."]}}